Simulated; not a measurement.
{"formula": "Ba8AgAu2N", "space_group": "Cmmm", "property": "optical response and colour of a metal", "method": {"name": "r²SCAN", "program": "dft", "known_error": "In our tests on 21 metals, its reflectance near 633 nm missed the measured one by 4 percentage points in the median, but by 19 to 28 in copper, TiN and AuAl₂, and in an earlier test by 38 in VN."}, "notes": ["The spectrum is that of independent particles, without local fields or spin–orbit coupling. The free electrons' damping isn't calculated, but taken as 0.1 eV. The transitions between bands are smeared by 0.1 eV, and their lifetimes, which would smooth peaks and dips, are left out.", "A reflectance is a flat surface's at normal incidence, and the colour is that of its mirror reflection in daylight. They and ε are means over polarisations. The film is free-standing and has that mean ε, and the sunlight is AM1.5G. The sphere is far smaller than the wavelength, and a value for a range is a mean over photon energy. The dip is the lowest clear local minimum from 390 to 750 nm, and its place is only rough.", "The lowest plasmon is taken as the first energy at which ε₁ rises through zero with an ε₂ under 2, or under 5 if that zero is sharp. The strongest peak of energy loss can lie far higher."], "structure": {"cell": {"a": 10.511, "b": 10.832, "c": 9.398}, "sites": [["Ba", "4i", 0, 0.3075, 0], ["Ba", "4j", 0, 0.2649, 0.5], ["Ba", "8o", 0.1874, 0, 0.2879], ["Ag", "2a", 0, 0, 0], ["Au", "4l", 0, 0.5, 0.2696], ["N", "2d", 0, 0, 0.5]], "relaxed_in": "r²SCAN", "starting_structure": "a calculated one from the Alexandria database"}, "values": {"unscreened_plasma_energy_of_free_electrons_eV": 1.67, "least_unscreened_plasma_energy_over_polarisations_eV": 1.53, "polarisation_of_plasmon_and_onset": "along c", "lowest_plasmon_eV": 7.8, "interband_onset_eV": null, "reflectance_percent": {"450 nm": 37, "550 nm": 46, "633 nm": 54, "650 nm": 55}, "permittivity_at_633_nm": {"ε1": -4.2, "ε2": 6.2}, "dip_in_reflectance": {"wavelength_nm": 490, "reflectance_percent": 31}, "interband_ε2": {"0.5 eV": 41, "0.75 eV": 33, "1 eV": 25, "1.25 eV": 18, "1.5 eV": 13, "2 eV": 6.0, "3 eV": 3.4, "5 eV": 3.5}, "plasmonic_quality_−ε1/ε2_at_633_nm": 0.68, "colour_CIELAB": {"L*": 73, "a*": 6, "b*": 11, "C*": 13}, "sunlight_absorbed_by_an_opaque_piece_percent": 48, "daylight_through_a_10_nm_film_percent": 60, "width_of_hyperbolic_range_eV": 0.0, "absorption_of_a_small_sphere_in_water_um2_per_um3": {"400 to 700 nm": 47, "700 to 1350 nm": 9.8}, "mean_interband_ε2_from_800_to_2500_nm": 25}, "ground_state": {"method": "r²SCAN", "program": "dft", "energy_above_hull_meV_per_atom": 59, "magnetic_order": "none"}, "notes_on_the_results": {"notes": ["The free electrons' plasma energy is 1.67 eV (1.6 along a, 1.5 along b and 1.8 along c). The plasmon is given for light polarised along c, where the crystal conducts best. That polarisation's ε₁ first rises through zero at 0.40 eV, but with an ε₂ of 47 that is too damped to count as a plasmon. The lowest zero that is sharp, or has little loss, is the plasmon at 7.80 eV. By axis, the lowest plasmons are: 3.25 eV (a zero at 0.31 eV is too damped) along a, 3.67 eV (a zero at 0.13 eV is too damped) along b and 7.80 eV (a zero at 0.40 eV is too damped) along c.", "Up to 8 eV, the mean ε₂ of the transitions between bands has a local peak of 3.6 at 4.9 eV. For light polarised along c, the ε₂ of the transitions between bands is already over 1 at 0.3 eV, the lowest energy that is looked at, so no onset is given. A clear window, in which it stays under 1 just above the plasmon, is looked for only where the plasmon lies under 5 eV.", "At 633 nm, depending on the polarisation, it reflects 59% along a, 52% along b and 50% along c, a contrast of 9 points.", "Between 0.5 and 5 eV, a small sphere of it in water absorbs with its most prominent peak at 3.04 eV, where its cross-section for each volume is 70 μm² per μm³ and ε is −1.7 + 3.0i for the polarisation that absorbs most. The sphere's plasmon needs ε₁ near −3.5 and a small ε₂.", "From 5.46 eV to 6.19 eV, ε₁ is negative for one polarisation and positive for another, and that is the widest of several such stretches. But to count as hyperbolic it has to be larger in size than ε₂ in both, and no such range is 0.05 eV wide. Within that stretch it comes nearest at 6.09 eV, where ε is 0.01 + 2.9i along a, 0.75 + 3.1i along b and −0.82 + 3.3i along c.", "The remaining notes are on the crystal's structure and ground state.", "The crystal's relaxation began in space group P2/m with 12 atoms in the primitive cell, and ended within 0.03 Å of the higher symmetry of space group Cmmm."]}, "run_times": {"this_property": ["r²SCAN single point with independent-particle optics (12 atoms, 108 k-points, 250 bands, k·p interpolation between the k-points): 82 s on 16 vCPUs (AMD EPYC)."]}}